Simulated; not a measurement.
{"formula": "Mo2S3", "space_group": "P2_1/m", "property": "relaxed structure and ground state", "method": {"name": "PBE", "program": "VASP 6.6.1", "in_general": "The crystal is relaxed with density functional theory in VASP, a plane-wave PAW code, using PBE, a GGA functional, with spin. DFT starts from a learned potential's guess (PET-MAD or PET-OMat) where that lies near the starting structure, and from the starting structure too where the guess goes far. A few collinear magnetic orders are tried wherever a moment survives, and the relaxation keeps the starting symmetry unless such an order lowers it. All this is at 0 K, for perfectly ordered crystals, without zero-point energy, spin–orbit coupling, a Hubbard U or long-range dispersion forces. VASP gives the energies, forces and stresses, and our own optimiser moves the atoms and the cell, with the stress corrected for the finite cutoff."}, "values": {"volume_Å3_per_atom": 16.72, "density_g_per_cm3": 5.72, "formation_energy_eV_per_atom": -0.707, "band_gap_eV": 0.0, "magnetic_order": "none"}, "structure": {"cell": {"a": 6.164, "b": 3.206, "c": 8.677, "beta": 102.82}, "sites": [["Mo", "2e", 0.1086, 0.25, 0.1272], ["Mo", "2e", 0.3131, 0.25, 0.5097], ["S", "2e", 0.5061, 0.25, 0.3032], ["S", "2e", 0.7277, 0.25, 0.0143], ["S", "2e", 0.9722, 0.25, 0.657]], "relaxed_in": "PBE", "starting_structure": "a measured one from the Crystallography Open Database", "before_relaxation": {"space_group": "P2_1/m", "cell": {"a": 6.092, "b": 3.208, "c": 8.634, "beta": 102.43}, "sites": [["Mo", "2e", 0.108, 0.25, 0.132], ["Mo", "2e", 0.31, 0.25, 0.509], ["S", "2e", 0.505, 0.25, 0.303], ["S", "2e", 0.729, 0.25, 0.016], ["S", "2e", 0.963, 0.25, 0.661]]}}, "measured": ["Measured at an unlisted temperature: a = 6.092 Å, b = 3.208 Å, c = 8.634 Å and β = 102.43° (Journal of Solid State Chemistry 2, 188, 1970; COD 1527605). The relaxed volume is 1.5% larger. In the measured cell, the relaxed fractional coordinates put every atom within 0.08 Å of its measured place."], "notes_on_the_results": {"notes": ["Relaxed Mo₂S₃: space group P2_1/m, 10 atoms in the primitive cell, 16.72 Å³ per atom, 5.72 g/cm³", "Neighbours: Mo1 has 6 S at 2.34 to 2.60 Å and 5 Mo (2 at 2.82, 2 at 3.21 and 1 at 3.28 Å) [MoS₆ octahedron, uneven bonds, angles 76 to 107°]. Mo2 has 6 S at 2.36 to 2.69 Å and 5 Mo (2 at 2.84, 2 at 3.21 and 1 at 3.28 Å) [MoS₆ octahedron, uneven bonds, angles 76 to 106°]. S1 has 4 Mo (1 at 2.36, 2 at 2.38 and 1 at 2.58 Å). S2 has 3 Mo (1 at 2.34 and 2 at 2.38 Å). S3 has 5 Mo (2 at 2.57, 2 at 2.60 and 1 at 2.69 Å).", "Formation energy: −0.707 eV per atom, from bcc Mo (space group Im-3m) and orthorhombic S₈ (space group Fddd).", "Magnetism: no moments. No lower state came from starting with parallel spins. The first, coarse run had moments, which died in the relaxation.", "Band gap (PBE): none, so it is a metal. The density of states at the Fermi level, averaged over about 0.1 eV, is 0.47 per eV per atom."]}, "run_times": {"this_calculation": ["VASP, PBE single point, 4 runs (10 atoms): from 41 s (30 k-points, spin-polarised, light settings) to 2.0 min (140 k-points, spin-polarised, light settings) on 16 vCPUs, summing to 5.4 min.", "The learned potential PET-OMat, finite-difference Hessian to precondition DFT's relaxation, 3 runs (10 atoms): 10 to 15 s each on 4 vCPUs (AMD EPYC), summing to 39 s.", "VASP, PBE relaxation, 3 runs (10 atoms): from 2.0 min (294 k-points, 2 steps) to 6.2 min (120 k-points, spin-polarised, 4 steps) on 16 vCPUs (AMD EPYC), summing to 13 min.", "VASP, PBE single point with band energies (10 atoms, 280 k-points, bands at 216 k-points): 3.3 min on 16 vCPUs (AMD EPYC).", "Together these used 5.8 vCPU-hours."]}}